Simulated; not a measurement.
{"formula": "Mg2CdZn2Se5", "space_group": "Imm2", "property": "band gap", "method": {"name": "HSE06, without phonons or spin–orbit coupling, but for the values that name the coupling", "program": "dft", "known_error": "In our tests on 150 semiconductors to which it gave 1 to 4 eV, HSE06 missed the measured gap by 0.3 eV on average, and was up to about 1 eV too narrow in ionic ones."}, "notes": ["Coordinates of k are in the reciprocal axes of the conventional cell."], "values": {"band_gap_eV": 2.46, "gap_type": "indirect, but nearly direct", "valence_top_at": "zone-boundary point k = (0, 1, 0)", "conduction_bottom_at": "Γ", "least_direct_gap_eV": 2.47, "least_direct_gap_at": "Γ", "band_gap_with_spin_orbit_eV": 2.41}, "structure": {"cell": {"a": 4.117, "b": 20.597, "c": 5.889}, "sites": [["Mg", "4d", 0, 0.2003, 0], ["Cd", "2a", 0, 0, 0.0048], ["Zn", "4d", 0, 0.4004, 0.0012], ["Se", "2b", 0, 0.5, 0.2264], ["Se", "4d", 0, 0.1029, 0.2706], ["Se", "4d", 0, 0.3035, 0.2442]], "relaxed_in": "r²SCAN+rVV10", "starting_structure": "a calculated one, made by putting other elements into a structure from the Materials Project or the Crystallography Open Database and relaxing it with the learned potential PET-OMat"}, "ground_state": {"method": "r²SCAN+rVV10", "program": "dft", "energy_above_hull_meV_per_atom": 21, "band_gap_eV": 1.95, "magnetic_order": "none"}, "notes_on_the_results": {"notes": ["The gap with spin–orbit coupling is HSE06's, less the 0.05 eV that the coupling takes from the gap in r²SCAN on this structure."]}, "run_times": {"this_property": ["HSE06 single point (10 atoms, 48 k-points): 30 min on 16 vCPUs (AMD EPYC).", "r²SCAN single point, 2 runs (10 atoms): 14 s (40 k-points) and 20 s (160 k-points) on 4 vCPUs (Intel Xeon).", "r²SCAN single point with band energies, 2 runs (10 atoms, 40 k-points): 8 s (bands at 8 k-points) and 23 s (bands at 60 k-points) on 4 vCPUs (AMD EPYC 9R45).", "r²SCAN+SOC single point with band energies (10 atoms, 40 k-points, with a search for the band edges): 4.1 min on 16 vCPUs (AMD EPYC).", "Together these used 9.2 vCPU-hours.", "Of these, the runs added for a study of the band edges with spin–orbit coupling used 70 vCPU-minutes."]}}